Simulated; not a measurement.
{"formula": "Tb2FeSi2", "space_group": "C2/m", "property": "Bader charges", "method": {"name": "r²SCAN, with Bader's analysis of the density", "program": "our DFT code", "known_error": "In our tests on ten compounds of lanthanides with 4f in the core, our DFT code's charge on the lanthanide was 0.03 to 0.08 e higher than VASP's, and no other element's differed by more."}, "notes": ["Sites are numbered by element in the order of the structure's list, and are given only where an element's atoms differ by 0.05 e or more.", "A Bader charge is not an oxidation state: in a salt it's usually smaller, and in an alloy it also counts how the atoms share the space.", "Our own script averages the atoms' charges, and gives any maximum of the density on a bond between two like atoms of a non-metal or metalloid to those atoms.", "Electrons between the atoms, as in an electride, count as an atom's unless the density has a maximum there.", "The remaining notes are on the crystal's structure and ground state.", "Tb is calculated as trivalent, with its 4f electrons held in the core, so their moment and levels are left out. Its PAW file is pslibrary's, regenerated with an added f projector that was set by agreement with VASP.", "r²SCAN puts the magnetic metals Cr, Fe and Co too low in energy beside many of their compounds, so one that has been made can seem unstable, most of all where that element is among its competing phases.", "r²SCAN can give a metal moments that are too large, or that the real one lacks, and can choose the wrong order."], "caution": "The crystal's structure or ground state is in some doubt; see the notes after the results.", "structure": {"cell": {"a": 10.576, "b": 4.18, "c": 10.085, "beta": 118.67}, "sites": [["Tb", "4i", -0.0013, 0, 0.1728], ["Tb", "4i", 0.1889, 0, 0.6077], ["Fe", "4i", 0.2743, 0, 0.1316], ["Si", "4i", 0.3498, 0, 0.936], ["Si", "4i", 0.4948, 0, 0.6207]], "relaxed_in": "r²SCAN", "starting_structure": "a measured one from the Crystallography Open Database"}, "values": {"mean_charges_e": {"Tb": 1.41, "Fe": -0.31, "Si": -1.26}, "charges_of_unlike_sites_e": {"Si1": -1.01, "Si2": -1.51}, "mean_basin_volumes_Å3": {"Tb": 18.0, "Fe": 15.8, "Si": 23.0}}, "ground_state": {"method": "r²SCAN", "program": "our DFT code", "energy_above_hull_meV_per_atom": 28, "magnetic_order_without_4f_moments": "antiferromagnetic"}, "notes_on_the_results": {"notes": ["The remaining notes are on the crystal's structure and ground state.", "In its magnetic order, a distortion shifts atoms by up to 0.03 Å, which is averaged out in the structure that is given."]}, "run_times": {"this_property": ["Our DFT code, r²SCAN single point with Bader charges (20 atoms, 270 k-points, spin-polarised): 3.5 min on 16 vCPUs (AMD EPYC)."]}}